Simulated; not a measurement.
{"formula": "Na3PaS4", "space_group": "P2/c", "property": "refractive index and optical absorption", "method": {"name": "r²SCAN by independent particles, moved to HSE06's gap, without excitons, local fields, phonons or spin–orbit coupling", "program": "dft", "known_error": "In our tests on 54 crystals with direct gaps over 1.2 eV, it missed the refractive index measured below the gap by 3% on average, while Abbe numbers were about a quarter too high, and absorption near the edge was often only half the measured."}, "notes": ["If p, d or f levels of Pa form a band edge, spin–orbit coupling mixes them, which can brighten a weak or forbidden transition, though not one that parity forbids. r²SCAN misplaces the f levels of Pa, so the transitions from or to them are unreliable.", "The onsets share the error of HSE06's gap. In our three tests on gaps that end in an empty f level, HSE06 without spin–orbit coupling lay 0 to 1.1 eV above the measured optical gap.", "Coordinates of k are in the reciprocal axes of the conventional cell.", "The remaining notes are on the crystal's structure and ground state.", "Few compounds of Pa have been made, so a missing competing phase is likelier than usual.", "The gap in r²SCAN is typically 20 to 30% too narrow, by our tests.", "With spin–orbit coupling a gap in r²SCAN is usually too narrow, so it needn't be nearer the real one than the gap without."], "caution": "Some of these results are doubtful; see the notes after them.", "values": {"refractive_index_at_long_wavelengths": 2.22, "electronic_permittivity": 4.92, "refractive_index_at_589_nm": 2.37, "refractive_index_at_589_nm_by_polarisation": {"at 3° from a": 2.28, "along b": 2.39, "nearly perpendicular to the ab plane": 2.44}, "birefringence_at_long_wavelengths": 0.12, "birefringence_at_589_nm": 0.162, "abbe_number": 9.2, "onset_of_direct_absorption_at_1_per_μm_eV": 3.02, "onset_above_band_gap_eV": 0.02, "onset_of_direct_absorption_at_10_per_μm_eV": 3.17, "direct_absorption_at_589_nm_per_μm": 0, "efficiency_of_an_ideal_solar_cell_0.5_μm_thick_by_direct_absorption_percent": 4.2}, "structure": {"cell": {"a": 6.994, "b": 8.091, "c": 6.949, "beta": 110.04}, "sites": [["Na", "2e", 0, 0.1084, 0.25], ["Na", "2e", 0, 0.6317, 0.25], ["Na", "2f", 0.5, 0.8798, 0.25], ["Pa", "2f", 0.5, 0.3617, 0.25], ["S", "4g", 0.2604, 0.1441, 0.0227], ["S", "4g", 0.2803, 0.3938, 0.4983]], "relaxed_in": "r²SCAN", "starting_structure": "a guess, made by putting other elements into another crystal's structure, and relaxing or resizing it with learned potentials"}, "ground_state": {"method": "r²SCAN", "program": "dft", "energy_above_hull_meV_per_atom": 0, "magnetic_order": "none"}, "notes_on_the_results": {"notes": ["Every transition is moved up by 0.82 eV, which makes the least direct gap 3.02 eV, as in HSE06. The band gap in HSE06 is 3.00 eV, and without phonons nothing is absorbed between the two.", "The transition across r²SCAN's least direct gap, at a point near k = (0.3, 0.04, −0.25), is weak: its Kane energy 2|p|²/m is 0.10 eV, as a mean over polarisations. That is summed over the 2 transitions within about 0.03 eV of the lowest. The first transition at that point whose mean Kane energy is 1 eV or more lies 2.68 eV higher.", "The polarisations' onsets lie close together: their spread, from where one reaches 1 per μm to where all do, is 0.04 eV.", "Up to 10 eV, the mean ε₂, smoothed by 0.1 eV, has peaks of 4.7 at 3.8 eV, 6.0 at 6.0 eV and 5.2 at 8.4 eV.", "Sunlight (AM1.5G) offers 1.9 mA/cm² above the band gap of 3.00 eV, of which a film 500 nm thick on a mirror, with no reflection at its front, absorbs 1.7. With only the radiative loss of a perfect absorber with that gap, a film's efficiency would be 4.2%.", "Spin–orbit coupling, which is left out, narrows the least direct gap by 0.12 eV, and may move the onsets by as much.", "The remaining notes are on the crystal's structure and ground state.", "Learned potentials relaxed some other structures of this formula and put them higher, and DFT didn't calculate them, so one may still be lower."]}, "run_times": {"this_property": ["HSE06 single point with band energies (16 atoms, 36 k-points, bands at 9 k-points): 1.8 min on 16 vCPUs (AMD EPYC).", "r²SCAN single point with independent-particle optics (16 atoms, 48 k-points, 157 bands, k·p interpolation between the k-points): 3.4 min on 4 vCPUs (Intel Xeon).", "r²SCAN single point with independent-particle optics (16 atoms, 48 k-points, 1 k-point for the optics, 52 empty bands): 38 s on 4 vCPUs (Intel Xeon).", "Together these used 45 vCPU-minutes."]}}